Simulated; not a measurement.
{"formula": "HfNi4Au", "space_group": "F-43m", "property": "electric field gradients and quadrupole couplings", "method": {"name": "r²SCAN", "program": "our DFT code", "known_error": "In our tests on 74 crystals, 83 quadrupole couplings of various elements lay typically 10% from the measured ones, and within 25% four times in five, though small ones can be far off."}, "notes": ["The gradients are for atoms at rest. Vzz is the tensor's principal value of largest size. A coupling is the size of eQVzz/h, for the isotope's tabulated quadrupole moment Q (Stone, IAEA, INDC(NDS)-0833, 2021).", "Spin–orbit coupling is left out, which can move the gradients at and beside Hf and Au. In our tests it moved some heavy elements' by next to nothing, and Bi's in Bi₂Se₃ by over half.", "The gradient at Ni is less sure than the known error says. In our repeats of gradients over 0.3 × 10²¹ V/m² that passed our other checks, our DFT code's and VASP's sizes differed by over a quarter at 17 of 48 sites of Ni and 12 of 44 of Ir, against 4% of all others."], "caution": "The crystal's structure or ground state is in some doubt; see the notes after the results.", "structure": {"cell": {"a": 6.752}, "sites": [["Hf", "4a", 0, 0, 0], ["Ni", "16e", 0.6245, 0.6245, 0.6245], ["Au", "4c", 0.25, 0.25, 0.25]], "relaxed_in": "r²SCAN", "starting_structure": "a calculated one, made by putting other elements into a structure from the Materials Project or the Crystallography Open Database and relaxing it with the learned potential PET-OMat"}, "values": {"sites": {"Hf": {"Vzz_1e21_V_per_m2": 0.0}, "Ni": {"Vzz_1e21_V_per_m2": -1.14, "asymmetry": 0.0, "Vzz_axis": "along ⟨111⟩", "isotope": "61Ni", "quadrupole_coupling_size_MHz": 4.47, "highest_NQR_line_MHz": 2.23}, "Au": {"Vzz_1e21_V_per_m2": 0.0}}}, "ground_state": {"method": "r²SCAN", "program": "our DFT code", "energy_above_hull_meV_per_atom": 0, "magnetic_order": "none", "kind_of_order_is_decided_in_this_method": false}, "notes_on_the_results": {"notes": ["Among the atoms of Ni, Vzz lies along 4 different directions.", "By Löwdin's projections, Ni's d orbitals hold 8.87 electrons, and dxy + dx²−y² − (dxz + dyz)/2 − dz² is +0.10, with z along the axis of Vzz. These counts move charge from anions to cations, so they compare only between sites with like neighbours, and to about 0.03 electron. A positive imbalance makes Vzz more positive, but uneven p orbitals, which aren't counted, often outweigh it.", "The remaining notes are on the crystal's structure and ground state.", "The magnetic order is undecided, since the lowest states are too close to rank with confidence."]}, "run_times": {"this_property": ["Our DFT code, r²SCAN single point with electric field gradients, 2 runs (6 atoms): 20 s (13×13×13 k-mesh) and 35 s (17×17×17 k-mesh) on 4 vCPUs (AMD EPYC).", "Our DFT code, r²SCAN single point (6 atoms, 11×11×11 k-mesh): 18 s on 4 vCPUs (AMD EPYC).", "Together these used 4.9 vCPU-minutes."]}}